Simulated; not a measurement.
{"formula": "BaLaCu2O5", "space_group": "P4/mmm", "property": "magnetic moments under pressure", "method": {"name": "r²SCAN, from cells of slightly less and more volume with the shape and atoms relaxed, at 0 K", "program": "dft", "known_error": "In our tests of r²SCAN on three strongly magnetic metals, the net moment's fall with pressure was within 12% of the measured one in two of them, but three times too small in YFe₂, and in 29 crystals whose d ln m/d ln V was 1 or more, another meta-GGA found no magnetic order in half, and typically differed by a factor of two in the rest."}, "notes": ["The remaining notes are on the crystal's structure and ground state.", "Without a U, r²SCAN can turn an insulating oxide or halide with moments into a metal.", "r²SCAN can give a metal moments that are too large, or that the real one lacks, and can choose the wrong order."], "structure": {"cell": {"a": 3.928, "c": 7.685}, "sites": [["Ba", "1a", 0, 0, 0], ["La", "1b", 0, 0, 0.5], ["Cu", "2h", 0.5, 0.5, 0.2573], ["O", "1c", 0.5, 0.5, 0], ["O", "4i", 0, 0.5, 0.2966]], "relaxed_in": "r²SCAN", "starting_structure": "a calculated one from the Alexandria database"}, "values": {"log_moment_slope_with_log_volume": 0.68, "hydrostatic_bulk_modulus_GPa": 134}, "ground_state": {"method": "r²SCAN", "program": "dft", "energy_above_hull_meV_per_atom": 20, "magnetic_order": "antiferromagnetic"}, "notes_on_the_results": {"notes": ["With 2% less and more volume (steps of 0.02 in ln V), and the shape and atoms relaxed, in the same magnetic order, the pressure changes by +2.80 and −2.57 GPa, which is a bulk modulus of 134 GPa. Each 1% of volume changes a by 0.26% and c by 0.47%.", "The integral of the spin density's size, which is 0.23 μB per atom, changes by −1.39% when squeezed and by +1.31% when stretched, so d ln m/d ln V is 0.68."]}, "run_times": {"this_property": ["r²SCAN relaxation in a fixed cell, 5 runs (18 atoms, 392 k-points, spin-polarised): from 12 s (1 step) to 29 s (3 steps) on 16 vCPUs, summing to 1.8 min."]}}